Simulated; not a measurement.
{"formula": "La2NiO4", "space_group": "I4/mmm", "property": "a calculation that gave no result", "of": {"calculation": "a core-hole calculation", "settings": {"element": "La", "functional": "r2scan+u"}}, "method": {"name": "a core-hole calculation in r²SCAN+U, for the crystal as relaxed in r²SCAN+U (U = 2.4 eV on Ni)", "program": "dft"}, "notes": ["The remaining notes are on the crystal's structure and ground state.", "A measured crystal that otherwise matches it is reported with a distortion to a lower symmetry, which the calculated one lacks.", "A real form can lie above another if it is made at high pressure or temperature. DFT can also misrank two forms, as r²SCAN puts rutile above anatase, and hcp Co above bcc.", "In our tests on oxides of divalent Mn or Ni, the gap in r²SCAN with a U was mostly too narrow, by up to 1.8 eV.", "r²SCAN+U can choose the wrong magnetic order, or give one to a crystal that really has none."], "caution": "The crystal's structure or ground state is in some doubt; see the notes after the results.", "structure": {"cell": {"a": 3.887, "c": 12.508}, "sites": [["La", "4e", 0, 0, 0.3637], ["Ni", "2a", 0, 0, 0], ["O", "4c", 0, 0.5, 0], ["O", "4e", 0, 0, 0.1775]], "relaxed_in": "r²SCAN+U (U = 2.4 eV on Ni)", "starting_structure": "a calculated one from the Materials Project"}, "ground_state": {"method": "r²SCAN+U", "program": "dft", "energy_above_hull_meV_per_atom": 16, "magnetic_order": "antiferromagnetic"}, "notes_on_the_results": {"notes": ["The electrons did not reach self-consistency.", "The remaining notes are on the crystal's structure and ground state.", "Another structure of this formula, a measured one (COD 1006044) in space group Cmce, lies 6 meV per atom below the crystal."]}, "run_times": {"this_calculation": ["r²SCAN+U single point (14 atoms, 48 k-points, spin-polarised): 12 s on 4 vCPUs (AMD EPYC).", "PBEsol+U DFPT permittivity and Born charges with their ground state (14 atoms, 120 k-points, further k-points of its own for the field's response, spin-polarised): 34 s on 16 vCPUs (AMD EPYC).", "pydefect, image-charge correction: 2 s on 4 vCPUs (Intel Xeon).", "r²SCAN+U ΔSCF core-level binding energy from a ground state and a core-hole run, with its SCF unconverged (84 atoms, 2×2×2 k-mesh, spin-polarised): 10 min on 16 vCPUs (AMD EPYC).", "Together these used 2.9 vCPU-hours."]}}